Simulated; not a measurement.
{"formula": "V5CrMn4", "space_group": "P4/mmm", "property": "magnetocrystalline anisotropy and orbital moments", "method": {"name": "r²SCAN with spin–orbit coupling, in the projected form, by second variation, summed by tetrahedra", "program": "dft", "known_error": "On 20 ferromagnetic metals in our tests, given their measured structures and orders, it had the measured easy direction for 16 and the anisotropy constant within a factor of two for 10, but another order can reverse its sign. r²SCAN has no unique form for spins that can tilt. On 60 random magnets with small cells, in the DFT code but with smearing, older PAW data and coarser k-meshes, the spin–orbit part in its multicollinear form, which we trust less, differed from the projected form's by a median of 21%, and had the other sign for 6. In the projected form, second variation came within 10% of self-consistent runs for 56 of the 58 of those that had both."}, "notes": ["The anisotropy is for 0 K, and includes the dipolar energy. We haven't tested the orbital moments against measurements.", "The remaining notes are on the crystal's structure and ground state.", "r²SCAN puts the magnetic metals Cr, Fe and Co too low in energy beside many of their compounds, so one that has been made can seem unstable, most of all where that element is among its competing phases.", "r²SCAN can give a metal moments that are too large, or that the real one lacks, and can choose the wrong order.", "r²SCAN's large moments on V made several metals' volumes over 5% too large in our tests."], "caution": "Some of these results are doubtful; see the notes after them.", "structure": {"cell": {"a": 2.962, "c": 14.757}, "sites": [["V", "1a", 0, 0, 0], ["V", "2g", 0, 0, 0.201], ["V", "2g", 0, 0, 0.4013], ["Cr", "1d", 0.5, 0.5, 0.5], ["Mn", "2h", 0.5, 0.5, 0.1002], ["Mn", "2h", 0.5, 0.5, 0.3001]], "relaxed_in": "r²SCAN", "starting_structure": "a calculated one from the Open Quantum Materials Database"}, "values": {"anisotropy_constant_MJ_per_m3": 0.0001, "anisotropy_energy_meV_per_magnetic_atom": 0.0, "easy_axis": "c", "direction_is_clear_of_the_k_point_error": false, "spin_magnetisation_T": 0.1, "orbital_moments_μB": {"spins along c": {"V1": -0.024, "V2": -0.025, "V3": -0.024, "Cr": -0.005, "Mn1": 0.011, "Mn2": 0.011}, "spins along a": {"V1": -0.024, "V2": -0.024, "V3": -0.023, "Cr": -0.006, "Mn1": 0.01, "Mn2": 0.011}}}, "ground_state": {"method": "r²SCAN", "program": "dft", "energy_above_hull_meV_per_atom": 4, "magnetic_order": "ferrimagnetic"}, "notes_on_the_results": {"notes": ["In the calculated order, spins are opposed in all of the Cr–V3 pairs at 2.55 Å and in all of the Mn2–V2 pairs at 2.55 Å. An element's sites are numbered as they come in the structure. The real crystal's pattern can be another.", "Spin–orbit coupling is added to the collinear state by second variation. In r²SCAN the spin moments within atomic spheres are V1 −1.91, V2 −1.88, V3 −1.55, Cr 1.79, Mn1 2.54, Mn2 2.43 μB. The magnetic atoms are taken to be those of V1, V2, V3, Cr, Mn1 and Mn2.", "The easy axis comes out as c. Spins at right angles to it, along a, cost 0.0000 meV per magnetic atom more, so K = 0.0001 MJ/m³, to within about 0.0036 from the k-points and how they are summed. K is too near its error, so which direction is easier isn't settled.", "In meV per magnetic atom, the energy along a less that along c is made of −0.0012 from spin–orbit coupling in second variation with smearing, +0.0006 from removing the smearing and +0.0006 from the dipolar fields between the atoms (without a sample's shape). Half the change in each element's spin–orbit energy is V +0.0013, Cr −0.0002, Mn −0.0023. That splits what two elements cause together equally between them, and would add up to the first part if second order were exact.", "Orbital moments are means over a site's atoms, projected on orthogonalised (Löwdin) atomic orbitals, in second variation, and positive where parallel to the atom's spin.", "The anisotropy field 2|K|/M would be 0.0023 T and the hardness 0.11, but no field, magnetic hardness or energy product is given as a value, since K's sign isn't settled.", "The elements' parts nearly cancel, so second variation may be far off a self-consistent result.", "The dipolar part is summed over the spin density of the run without spin–orbit coupling. It leaves out each atom's field on itself, taking an atom to be all the points that lie nearest to it. With touching spheres as the atoms, it would be +0.0008 meV per magnetic atom, in place of +0.0006.", "In its projected form, r²SCAN sees the spin density only along the direction that is being tested, so a tilt of the spins away from that direction has no exchange field.", "The finest k-mesh has 4,056 points. The directions' energies are summed on it by tetrahedra, which have no smearing but converge more slowly with the k-mesh. The density, the spin and orbital moments and the elements' shares have a Gaussian smearing of 0.1 eV. The PAW data and the cutoff, of 528 eV, are the defaults of the DFT code."]}, "run_times": {"this_property": ["r²SCAN single point (10 atoms, 507 k-points, spin-polarised): 33 s on 4 vCPUs (Intel Xeon).", "NumPy and SciPy, dipolar sum over the spin density: 7 s on 4 vCPUs (Intel Xeon).", "r²SCAN single point with force-theorem magnetic anisotropy, continued from the converged state (10 atoms, 507 k-points, 4,056-point k-mesh for the non-self-consistent bands, spin-polarised): 5.5 min on 4 vCPUs (Intel Xeon).", "Together these used 25 vCPU-minutes."]}}